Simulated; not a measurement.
{"formula": "Ca4(CN2)N2", "space_group": "Pnma", "property": "surface energy and band edges", "of": {"face": "(1 0 2)", "termination": "N (out of CaN2), with C (out of CaC) at 1.08 Å, Ca (out of CaC) at 1.54 Å, CaN at 2.20 Å, CaCN2 at 2.41 Å, CaN (out of CaN2) at 2.66 Å and N at 2.87 Å beneath it as cut"}, "method": {"name": "r²SCAN on a slab, with HSE06 for the band edges that are marked so", "program": "dft", "known_error": "In our tests on ten faces, ionisation energies were on average 0.4 eV off in HSE06 and 0.8 in r²SCAN, and up to 1.1 and 1.7 too low (MgO), and seven faces' affinities 0.3 and 0.4 eV off on average, and up to 0.9 and 1.2; the surface energy is untested."}, "notes": ["The band edges given are the crystal's own.", "The surface stress is rough: in our test on one face of a metal, it went from 0.8 to 1.9 N/m with the mesh and the thickness.", "The cut isn't flat, but goes round some atoms.", "The cut breaks 19.0 Ca–N (2.41 to 2.74 Å) and 8.4 Ca–C (2.98 Å) bonds per nm², besides 4.2 Ca–N (3.27 Å) and 2.1 Ca–C (3.05 Å) contacts, for the two new faces together.", "The slab is bare and stoichiometric. A learned potential (PET-OMat) chose its cut and starting positions, from which r²SCAN relaxed it, with its middle held. A reconstruction may have been missed.", "The remaining notes are on the crystal's structure and ground state.", "The gap in r²SCAN is typically 20 to 30% too narrow, by our tests."], "caution": "Some of these results are doubtful; see the notes after them.", "structure": {"cell": {"a": 11.414, "b": 3.555, "c": 13.841}, "sites": [["Ca", "4c", 0.1133, 0.25, 0.1718], ["Ca", "4c", 0.1403, 0.25, 0.7605], ["Ca", "4c", 0.3764, 0.25, 0.8845], ["Ca", "4c", 0.3797, 0.25, 0.46], ["C", "4c", 0.3603, 0.25, 0.0873], ["N", "4c", 0.2332, 0.25, 0.3154], ["N", "4c", 0.2672, 0.25, 0.0423], ["N", "4c", 0.4543, 0.25, 0.1318], ["N", "4c", 0.5003, 0.25, 0.6167]], "relaxed_in": "r²SCAN", "starting_structure": "a calculated one from the Materials Project", "slab": {"atoms": 108, "thickness_A": 17.8, "surface_cell": {"a": 3.56, "b": 26.7, "gamma": 90.0}}}, "values": {"surface_energy_J_per_m2": 0.89, "ionisation_energy_eV": 3.75, "electron_affinity_eV": 1.61, "ionisation_energy_hse06_eV": 4.05, "electron_affinity_hse06_eV": 1.26, "work_function_eV": 3.47, "gap_at_face_eV": 0.0, "tensile_surface_stress_averaged_over_directions_N_per_m": 0.4, "outer_atoms_move_out_from_slab_middle_A": {"N": -1.58}}, "ground_state": {"method": "r²SCAN", "program": "dft", "energy_above_hull_meV_per_atom": 0, "magnetic_order": "none"}, "notes_on_the_results": {"notes": ["Relaxing forms new C–N bonds of 1.21 Å.", "It moves N atoms by up to 2.5 Å, so the values are of a face that has rearranged, and may no longer end as it was cut.", "The face has states of its own at the Fermi level. Moments or a larger reconstruction could open a gap and lower the energy.", "HSE06 was run on a mesh that is coarse for a slab with no gap, so its band edges are less sure."]}, "run_times": {"this_property": ["The learned potential PET-OMat, first guess at the structure, which DFT may not use (36 atoms): 13 s on 4 vCPUs (AMD EPYC).", "The learned potential PET-OMat, screening and relaxations of candidate slabs, 4 runs: from 1.8 min (at most 128 atoms, 1 face) to 21 min (at most 200 atoms, 6 faces) on 16 vCPUs, summing to 42 min.", "r²SCAN relaxation in a fixed cell (36 atoms, 10 k-points, cell with vacuum, 7 steps): 80 s on 4 vCPUs (Intel Xeon 6975P-C).", "r²SCAN relaxation in a fixed cell, 6 runs (cell with vacuum): from 44 s (72 atoms, 5 k-points, 9 steps) to 6.2 min (108 atoms, 22 k-points, 7 steps) on 16 vCPUs (AMD EPYC), summing to 14 min.", "r²SCAN single point, 3 runs (36 atoms): from 38 s (10 k-points, cell with vacuum) to 91 s (24 k-points, cell with vacuum) on 4 vCPUs, summing to 3.1 min.", "r²SCAN single point, 9 runs: from 12 s (36 atoms, 72 k-points) to 8.7 min (108 atoms, 48 k-points, cell with vacuum) on 16 vCPUs (AMD EPYC), summing to 18 min.", "r²SCAN single point with band energies, 3 runs (cell with vacuum): from 2.0 min (72 atoms, 24 k-points, bands at 23 k-points) to 13 min (108 atoms, 48 k-points, bands at 17 k-points) on 16 vCPUs (AMD EPYC), summing to 18 min.", "r²SCAN single point with band energies, 2 runs (36 atoms, bands at 1 k-point): 19 s (12 k-points) and 25 s (24 k-points) on 4 vCPUs (AMD EPYC).", "HSE06 single point with band energies (36 atoms, 24 k-points, bands at 1 k-point): 42 s on 32 vCPUs (AMD EPYC).", "HSE06 single point, 3 runs (cell with vacuum): from 79 s (36 atoms, 10 k-points) to 6.3 min (72 atoms, 6 k-points) on 16 vCPUs (AMD EPYC), summing to 10 min.", "Together these used 28 vCPU-hours.", "These runs were for 3 cuts of its faces together."]}}